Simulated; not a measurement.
{"formula": "SrO2", "space_group": "C2/c", "property": "electronic permittivity and Born charges", "method": {"name": "HSE06 perturbation theory, with the ions held, on the structure from r²SCAN", "program": "dft", "known_error": "In our tests of HSE06 on 19 crystals without moments, the electronic permittivity was typically 2% from the measured one, and at worst 35% too low."}, "notes": ["The indices and the reflectance, at normal incidence, hold well below the gap and above the vibrations, and the polarisability is by Clausius and Mossotti's relation. A single permittivity is a mean over directions, and the single index and the reflectance follow from the mean electronic permittivity. The principal indices are listed lowest first, and the birefringence is their spread.", "Tensors have x along a and y in the plane of a and b, and a Born tensor is that of the atom at its site's listed position, with a row for each direction of the field.", "The structure's stability wasn't tested in HSE06.", "The remaining notes are on the crystal's structure and ground state.", "The gap in r²SCAN is typically 20 to 30% too narrow, by our tests."], "values": {"electronic_permittivity": 2.91, "refractive_index": 1.71, "principal_refractive_indices": [1.655, 1.678, 1.783], "birefringence": 0.128, "reflectance_below_the_gap": 0.068, "electronic_polarisability_Å3_per_formula_unit": 4.18, "electronic_permittivity_tensor": [[2.86, 0, -0.2], [0, 2.82, 0], [-0.2, 0, 3.06]], "born_charges_e": [{"site": "Sr", "mean": 2.48, "tensor": [[2.46, 0, 0.11], [0, 2.47, 0], [0.04, 0, 2.51]]}, {"site": "O", "mean": -1.24, "tensor": [[-1.23, -0.04, -0.06], [-0.06, -1.23, -0.15], [-0.02, -0.13, -1.25]]}]}, "structure": {"cell": {"a": 7.241, "b": 3.811, "c": 7.443, "beta": 118.89}, "sites": [["Sr", "4e", 0, 0.1621, 0.25], ["O", "8f", 0.2347, 0.1639, 0.082]], "relaxed_in": "r²SCAN", "starting_structure": "a calculated one from the Open Quantum Materials Database"}, "ground_state": {"method": "r²SCAN", "program": "dft", "energy_above_hull_meV_per_atom": 6, "magnetic_order": "none"}, "notes_on_the_results": {"notes": ["The remaining notes are on the crystal's structure and ground state.", "The crystal lies 6 meV per atom above another structure of this formula, one from OQMD in space group C2/c too but with its atoms arranged differently."]}, "run_times": {"this_property": ["HSE06 single point (6 atoms, 30 k-points): 6 s on 16 vCPUs (AMD EPYC).", "HSE06 DFPT permittivity and Born charges with their ground state, 2 runs (6 atoms): 3.0 min (108 k-points) and 3.5 min (30 k-points) on 16 vCPUs.", "Together these used 1.8 vCPU-hours."]}}